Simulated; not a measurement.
{"formula": "Ca2In2S5", "space_group": "P-3m1", "property": "effective masses", "method": {"name": "r²SCAN+rVV10 without spin–orbit coupling or phonons, as the bare bands' conductivity masses, averaged over each edge's carriers at 300 K", "program": "The DFT code and BoltzTraP2 26.3.1", "known_error": "In our tests against HSE06 with spin–orbit coupling, r²SCAN's mean masses were 8% off for the electrons of 12 semiconductors and 13% off for the holes of nine, which were mostly too light."}, "notes": ["A carrier's mass is the harmonic mean over directions.", "The distance to the next band is the least at one k-point, among the states within 0.1 eV of the edge.", "Spin–orbit coupling on its heavy atoms can change the masses markedly.", "Spin–orbit coupling splits a degenerate valence top, and can make the holes' density-of-states mass lighter.", "Values are capped at 50 mₑ. A heavier mass is only rough, and the interpolation's noise can make it far too light.", "The remaining notes are on the crystal's structure and ground state.", "The gap in r²SCAN+rVV10 is typically 20 to 30% too narrow, by our tests."], "values": {"electron_mass_mₑ": 0.25, "electron_masses_by_direction_mₑ": {"in the ab plane": 0.21, "along c": 0.41}, "electron_density_of_states_mass_mₑ": 0.25, "effective_density_of_conduction_states_at_300_K_per_cm3": 3.1e+18, "conduction_bottom_at": "Γ", "distance_to_the_next_conduction_band_eV": 0.57, "hole_mass_mₑ": 1.3, "hole_masses_by_direction_mₑ": {"in the ab plane": 0.9, "along c": "over 50"}, "hole_density_of_states_mass_mₑ": 2.8, "effective_density_of_valence_states_at_300_K_per_cm3": 1.2e+20, "valence_top_at": "Γ", "distance_to_the_next_valence_band_eV": 0.0}, "structure": {"cell": {"a": 4.014, "c": 16.074}, "sites": [["Ca", "2d", "1/3", "2/3", 0.1024], ["In", "2d", "1/3", "2/3", 0.6567], ["S", "1a", 0, 0, 0], ["S", "2d", "1/3", "2/3", 0.4081], ["S", "2d", "1/3", "2/3", 0.8041]], "relaxed_in": "r²SCAN+rVV10", "starting_structure": "a calculated one, made by putting other elements into a structure from the Materials Project or the Crystallography Open Database and relaxing it with the learned potential PET-OMat"}, "ground_state": {"method": "r²SCAN+rVV10", "program": "dft", "energy_above_hull_meV_per_atom": 40, "magnetic_order": "none"}, "notes_on_the_results": {"notes": ["Holes, whose edge lies at Γ: 0.90 mₑ in the ab plane and 450 along c, with a harmonic mean of 1.34. Their density-of-states mass, with all bands and valleys, is 2.76 mₑ. Two bands meet at the edge."]}, "run_times": {"this_property": ["r²SCAN+rVV10 single point with band energies, 4 runs (9 atoms, 72 k-points): from 9 s (bands at 9 k-points) to 17 s (bands at 52 k-points) on 4 vCPUs (AMD EPYC), summing to 56 s.", "r²SCAN+rVV10 single point with band energies, 2 runs (9 atoms, 72 k-points, bands at 320 k-points): 9 to 11 s each on 16 vCPUs (AMD EPYC).", "BoltzTraP2, band interpolation and Boltzmann transport (9 atoms, 5 bands, 124 irreducible k-points): 18 s on 4 vCPUs (AMD EPYC).", "Together these used 10 vCPU-minutes."]}}